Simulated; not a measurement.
{"formula": "CsNpF6", "space_group": "R-3", "property": "relaxed structure and formation energy", "method": {"name": "r²SCAN", "program": "dft", "known_error": "On compounds of Pa to Cm in our tests, with or without rVV10, it missed over 50 measured formation enthalpies by 0.07 to 0.08 eV per atom and 147 volumes by 2.2% on average."}, "notes": ["A learned potential took the relaxation's first steps, and DFT finished it. No distortion of lower symmetry was looked for, except any that an order of spins or orbitals brings, so the crystal may be unstable against one.", "The values with spin–orbit coupling rest on a further run, with no atom moved and the spins started along c. All the others leave it out. With Pa to Cm we haven't tested the coupling's effect on the formation energy against measurement, and it can differ much between functionals and between programs.", "The hull is built from a list of measured and predicted phases of these elements, in the same method. Most of those were relaxed by a learned potential and then loosely by DFT, which in a few left the potential's cell as it was.", "In our tests the cohesive energies of Th to Cm missed by up to 1 eV per atom.", "The formation energy is relative to bcc Cs, α-Np and F₂ molecules.", "Our list of phases has no other structure of this formula, so none was compared.", "A partly filled 5f shell has several states in r²SCAN, and a calculation can end in one that is up to 0.1 eV per atom above the lowest, with another gap and another ranking of the magnetic orders.", "The moments on neptunium are the spins alone, without the orbital moment, which opposes the spin and is usually as large or larger. The real moments on neptunium, and their order, may be quite different, or they may vanish.", "Neptunium has no stable isotope, so this crystal is radioactive.", "With spin–orbit coupling a gap in r²SCAN is usually too narrow, so it needn't be nearer the real one than the gap without.", "r²SCAN can choose the wrong magnetic order, or give one to a crystal that really has none."], "caution": "Some of these results are doubtful; see the notes after them.", "values": {"formation_energy_eV_per_atom": -3.555, "energy_above_hull_meV_per_atom": 0, "cohesive_energy_eV_per_atom": 4.84, "band_gap_eV": 1.3, "gap_is_direct": true, "least_direct_gap_eV": 1.3, "density_g_per_cm3": 5.23, "volume_Å3_per_atom": 19.21, "magnetic_order": "ferromagnetic", "kind_of_order_is_decided_in_this_method": false, "net_moment_μB_per_formula_unit": 2.0, "formation_energy_with_spin_orbit_eV_per_atom": -3.579, "band_gap_with_spin_orbit_eV": 1.15, "dimensions_of_bonding": 3, "is_polar": false, "nearest_neighbours_Å": {"Np–F": 2.07, "Cs–F": 3.1}, "neighbours": {"Cs": "12 F (6 at 3.10 and 6 at 3.35 Å) [CsF₁₂ cuboctahedron]", "Np": "6 F at 2.07 Å [NpF₆ octahedron]", "F": "1 Np at 2.07 Å and 2 Cs at 3.10 and 3.35 Å"}, "lowest_mixture_of_other_formulas": [{"formula": "Cs2NpF7", "space_group": "C2/c", "share_of_atoms": 0.568, "formation_energy_eV_per_atom": -3.469, "structure_is_by_analogy": true}, {"formula": "NpF6", "space_group": "Pnma", "share_of_atoms": 0.239, "formation_energy_eV_per_atom": -3.303, "structure_is_from": "the Materials Project"}, {"formula": "CsNp3F13", "space_group": "Pmc2_1", "share_of_atoms": 0.193, "formation_energy_eV_per_atom": -3.929, "structure_is_by_analogy": true}], "energy_above_that_mixture_meV_per_atom": -37}, "structure": {"cell": {"a": 8.015, "c": 8.286}, "sites": [["Cs", "3a", 0, 0, 0], ["Np", "3b", 0, 0, 0.5], ["F", "18f", 0.0465, 0.2269, 0.6486]], "relaxed_in": "r²SCAN", "before_relaxation": {"source": "a calculated one, made by putting other elements into a structure from the Materials Project or the Crystallography Open Database and relaxing it with the learned potential PET-OMat", "space_group": "R-3", "cell": {"a": 8.263, "c": 8.519}, "sites": [["Cs", "3a", 0, 0, 0], ["Np", "3b", 0, 0, 0.5], ["F", "18f", 0.0564, 0.224, 0.6458]]}}, "notes_on_the_results": {"notes": ["The lowest orders that were compared lie within 1 meV per magnetic atom of each other, so in this method the crystal would order only below about 10 K, if at all, unless other pairs of spins couple more strongly.", "The magnetic order is undecided, since the lowest states are too close to rank with confidence.", "A distortion to a lower symmetry strains the crystal by up to 2.8% and shifts atoms by up to 0.04 Å, which is averaged out in the structure that is given.", "The band gap is direct, at the zone-boundary point k = (0.5, 0, 0.5). Both edges of the gap belong to the majority spin. The valence bands are as high at the zone-boundary point k = (0.5, 0.5, 0), to within 0.01 eV. r²SCAN puts the filled 5f levels of neptunium too high and the empty ones too low, so the real gap may be much wider than r²SCAN's, as it was by 1.5 to 2 eV in our tests of three dioxides. Here k is in the reciprocal axes of the conventional cell."]}, "run_times": {"relaxation_and_ground_state": ["The learned potential PET-OMat, first guess at the structure, which DFT may not use (8 atoms): 9 s on 4 vCPUs (Intel Xeon).", "r²SCAN single point, 11 runs: from 8 s (8 atoms, 128 k-points, light settings) to 91 s (8 atoms, 54 k-points, spin-polarised) on 4 vCPUs, summing to 5.2 min.", "r²SCAN single point, 24 runs (spin-polarised): from 12 s (16 atoms, 45 k-points, light settings) to 78 s (32 atoms, 32 k-points, light settings) on 16 vCPUs (AMD EPYC), summing to 11 min.", "r²SCAN relaxation, 3 runs (spin-polarised): from 85 s (8 atoms, 250 k-points, 8 steps) to 3.5 min (8 atoms, 72 k-points, 28 steps) on 16 vCPUs (AMD EPYC), summing to 7.2 min.", "r²SCAN single point with band energies, 2 runs (8 atoms, 280 k-points, spin-polarised): 28 s (bands at 14 k-points) and 41 s (bands at 217 k-points) on 16 vCPUs (AMD EPYC).", "r²SCAN single point with band energies (8 atoms, 40 k-points, bands at 18 k-points, spin-polarised): 22 s on 4 vCPUs (AMD EPYC).", "r²SCAN+SOC single point with band energies, 2 runs (8 atoms, 40 k-points): 42 s (bands at 18 k-points) and 1.7 min (with a search for the band edges over many further k-points) on 16 vCPUs (AMD EPYC).", "Together these used 6.2 vCPU-hours."]}}